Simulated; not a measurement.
{"formula": "CsNa(BF4)2", "space_group": "R-3", "property": "refractive index and optical absorption", "method": {"name": "r²SCAN by independent particles, moved to HSE06's gap, without excitons, local fields, phonons or spin–orbit coupling", "program": "dft", "known_error": "In our tests on 54 crystals with direct gaps over 1.2 eV, it missed the refractive index measured below the gap by 3% on average, while Abbe numbers were about a quarter too high, and absorption near the edge was often only half the measured."}, "notes": ["The onsets rest on HSE06's gap, which is too narrow in such halides, and leave out excitons, which lower a real edge and so take back part of that error. In our tests on five, that gap lay from 1.5 eV under the measured edge of absorption to 0.3 above it.", "The remaining notes are on the crystal's structure and ground state.", "The gap of a halide in r²SCAN is typically 25 to 35% too narrow, by our tests."], "values": {"refractive_index_at_long_wavelengths": 1.35, "electronic_permittivity": 1.82, "refractive_index_at_589_nm": 1.35, "birefringence_at_long_wavelengths": 0.003, "birefringence_at_589_nm": 0.003, "abbe_number": 130, "onset_of_direct_absorption_at_1_per_μm_eV": 10.9, "onset_above_band_gap_eV": 0.69, "onset_of_direct_absorption_at_10_per_μm_eV": 11.34, "direct_absorption_at_589_nm_per_μm": 0, "efficiency_of_an_ideal_solar_cell_0.5_μm_thick_by_direct_absorption_percent": 0.0}, "structure": {"cell": {"a": 5.218, "c": 23.284}, "sites": [["Cs", "3a", 0, 0, 0], ["Na", "3b", 0, 0, 0.5], ["B", "6c", 0, 0, 0.2425], ["F", "6c", 0, 0, 0.3031], ["F", "18f", 0.0317, 0.2686, 0.2234]], "relaxed_in": "r²SCAN", "starting_structure": "a calculated one, made by putting other elements into a structure from the Materials Project or the Crystallography Open Database and relaxing it with the learned potential PET-OMat"}, "ground_state": {"method": "r²SCAN", "program": "dft", "energy_above_hull_meV_per_atom": 5, "magnetic_order": "none"}, "notes_on_the_results": {"notes": ["Every transition is moved up by 1.35 eV, which makes the least direct gap 10.21 eV, as in HSE06. That is also its band gap.", "The transition across r²SCAN's least direct gap, at Γ, is weak: its Kane energy 2|p|²/m is 0.06 eV, as a mean over polarisations (0.09 across c and 0.00 along c). That is summed over the 2 transitions within about 0.03 eV of the lowest. The first transition at that point whose mean Kane energy is 1 eV or more lies 0.69 eV higher.", "Direct absorption that is under 1 per μm, but can still matter in a thick piece, begins at the least direct gap of 10.21 eV.", "The polarisations' onsets lie close together: their spread, from where one reaches 1 per μm to where all do, is 0.07 eV.", "Up to 17 eV, the mean ε₂, smoothed by 0.1 eV, has peaks of 1.1 at 13.1 eV, 1.5 at 14.1 eV and 3.1 at 16.4 eV."]}, "run_times": {"this_property": ["HSE06 single point (12 atoms, 32 k-points): 10 s on 16 vCPUs (Intel Xeon).", "r²SCAN single point with independent-particle optics (12 atoms, 81 k-points, 90 bands, k·p interpolation between the k-points): 26 s on 4 vCPUs (AMD EPYC).", "r²SCAN single point with independent-particle optics (12 atoms, 81 k-points, 1 k-point for the optics, 34 empty bands): 9 s on 4 vCPUs (AMD EPYC).", "Together these used 5.0 vCPU-minutes."]}}